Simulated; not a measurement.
{"formula": "BiInS2", "space_group": "R-3m", "property": "optical response and colour of a metal", "method": {"name": "r²SCAN+rVV10", "program": "dft", "known_error": "In our tests on 21 metals, its reflectance near 633 nm missed the measured one by 4 percentage points in the median, but by 19 to 28 in copper, TiN and AuAl₂, and in an earlier test by 38 in VN."}, "notes": ["The spectrum is that of independent particles, without local fields or spin–orbit coupling. The free electrons' damping isn't calculated, but taken as 0.1 eV. The transitions between bands are smeared by 0.1 eV, and their lifetimes, which would smooth peaks and dips, are left out.", "A reflectance is a flat surface's at normal incidence, and the colour is that of its mirror reflection in daylight. They and ε are means over polarisations. The film is free-standing and has that mean ε, and the sunlight is AM1.5G. The sphere is far smaller than the wavelength, and a value for a range is a mean over photon energy. The dip is the lowest clear local minimum from 390 to 750 nm, and its place is only rough.", "The lowest plasmon is taken as the first energy at which ε₁ rises through zero with an ε₂ under 2, or under 5 if that zero is sharp. The strongest peak of energy loss can lie far higher."], "values": {"unscreened_plasma_energy_of_free_electrons_eV": 4.45, "least_unscreened_plasma_energy_over_polarisations_eV": 0.79, "polarisation_of_plasmon_and_onset": "across c", "lowest_plasmon_eV": 1.64, "interband_onset_eV": 1.69, "width_of_clear_window_above_plasmon_eV": 0.04, "reflectance_percent": {"450 nm": 40, "550 nm": 42, "633 nm": 29, "650 nm": 26}, "permittivity_at_633_nm": {"ε1": 10, "ε2": 3.9}, "dip_in_reflectance": {"wavelength_nm": 720, "reflectance_percent": 18}, "interband_ε2": {"0.5 eV": 0.0, "0.75 eV": 0.0, "1 eV": 0.0, "1.25 eV": 0.1, "1.5 eV": 0.51, "2 eV": 4.4, "3 eV": 7.9, "5 eV": 9.2}, "colour_CIELAB": {"L*": 69, "a*": -12, "b*": 0, "C*": 12}, "sunlight_absorbed_by_an_opaque_piece_percent": 51, "daylight_through_a_10_nm_film_percent": 43, "width_of_hyperbolic_range_eV": 1.27, "absorption_of_a_small_sphere_in_water_um2_per_um3": {"400 to 700 nm": 19, "700 to 1350 nm": 16}, "mean_interband_ε2_from_800_to_2500_nm": 0.1}, "structure": {"cell": {"a": 3.726, "c": 25.308}, "sites": [["Bi", "3a", 0, 0, 0], ["In", "3b", 0, 0, 0.5], ["S", "6c", 0, 0, 0.109]], "relaxed_in": "r²SCAN+rVV10", "starting_structure": "a calculated one from the Alexandria database"}, "ground_state": {"method": "r²SCAN+rVV10", "program": "dft", "energy_above_hull_meV_per_atom": 30, "magnetic_order": "none"}, "notes_on_the_results": {"notes": ["The free electrons' plasma energy is 4.45 eV (5.4 across c and 0.8 along c). The plasmon is given for light polarised across c, where the crystal conducts best. With the transitions between bands, the lowest plasmon lies at 1.64 eV, where that polarisation's ε₁ rises through zero and ε₂, with the free electrons' part, is 1.5. By axis, the lowest plasmons are: 1.64 eV across c and none under 8 eV (a zero at 0.20 eV is too damped) along c.", "Up to 8 eV, the mean ε₂ of the transitions between bands has 5 peaks, of which the lowest in energy and the most prominent are 10 at 2.3 eV, 9.5 at 3.3 eV, 9.6 at 4.9 eV and 6.7 at 6.6 eV. For light polarised across c, the ε₂ of the transitions between bands first reaches 1 at 1.69 eV. It stays under 1 from the plasmon up to 1.69 eV, which is a clear window of 0.04 eV, less than the transitions are smeared by.", "At 633 nm, by axis, ε is 6.1 + 4.5i across c and 18 + 2.7i along c. Depending on the polarisation, it reflects 24% across c and 38% along c, a contrast of 14 points.", "Between 0.5 and 5 eV, a small sphere of it in water absorbs with its most prominent peak at 1.48 eV, where its cross-section for each volume is 78 μm² per μm³ and ε is −3.4 + 1.4i for the polarisation that absorbs most. The sphere's plasmon needs ε₁ near −3.5 and a small ε₂.", "From 0.3 eV, the lowest energy that is looked at, to 1.57 eV the crystal is hyperbolic: ε₁ is negative for one polarisation and positive for another, and in both larger in size than ε₂. The loss matters least at 1.03 eV, where ε is −19 + 2.7i across c and 13 + 0.06i along c. Its upper end is set by the negative ε₁, and just beyond it ε is −1.3 + 1.4i across c."]}, "run_times": {"this_property": ["r²SCAN+rVV10 single point with independent-particle optics (4 atoms, 722 k-points, 29 empty bands): 22 min on 4 vCPUs (AMD EPYC)."]}}